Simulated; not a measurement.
{"formula": "Y5Co2Sn", "space_group": "I4/mcm", "property": "magnetic ground state among collinear orders", "method": {"name": "r²SCAN", "program": "dft", "known_error": "On metals of V to Ni other than oxides and halides in our tests, it told rightly whether a magnet has a net moment or is an antiferromagnet in 82 of 96, made strong magnets' net moments 14% too large on average, and gave moments to 13 of 22 that have no magnetic order. Its competing phases and elements may have used any of our builds. Put on one zero, their energies agreed within 0.13 meV per atom in nine of ten, but about one magnetic run in fifty ended in another state."}, "notes": ["The moments are spins alone, and a site's is that within a sphere whose radius is about 0.4 of its atom's shortest bond.", "A label such as Y2 counts that element's sites, in the structure's order.", "The values with spin–orbit coupling rest on a further run, with no atom moved and the spins started along c. All the others leave it out.", "r²SCAN puts the magnetic metals Cr, Fe and Co too low in energy beside many of their compounds, so one that has been made can seem unstable, most of all where that element is among its competing phases.", "Plain r²SCAN's moments in the antiferromagnetic metals that we tested were about right where the measured ones are large, but 1 to 2 μB too high where those are about 2 μB or less. Plain r²SCAN also gives moments, small or large, to many metals that have no magnetic order."], "caution": "Some of these results are doubtful; see the notes after them.", "values": {"magnetic_order": "antiferromagnetic", "kind_of_order_is_decided_in_this_method": true, "net_moment_μB_per_formula_unit": 0.0, "site_moments_μB": {"Y2": [0.23, -0.23, 0.05, -0.05], "Co": [1.44, -1.44, 1.38, -1.38]}, "with_spin_orbit": {"sizes_of_spin_moments_μB": {"Y": {"from": 0.0, "to": 0.23}, "Co": 1.4}}, "without_it_on_the_same_k_points": {"sizes_of_spin_moments_μB": {"Y": {"from": 0.0, "to": 0.23}, "Co": 1.41}}, "list_of_orders": [{"order": "the ground state's order (spins opposed in none of the Co–Co pairs at 2.28 Å, half at 4.37 Å and all at 7.19 Å)", "energy_meV_per_magnetic_atom": -65}, {"order": "spins opposed in none of the Co–Co pairs at 2.28 Å, half at 4.37 Å and none at 7.19 Å", "energy_meV_per_magnetic_atom": -55}, {"order": "spins opposed in none of the Co–Co pairs at 2.28 Å, all at 4.37 Å and none at 7.19 Å", "energy_meV_per_magnetic_atom": -0.2}, {"order": "parallel spins", "energy_meV_per_magnetic_atom": 0}, {"order": "spins opposed in all of the Co–Co pairs at 2.28 Å, half at 4.37 Å and half at 7.19 Å (0.8 μB on Co)", "energy_meV_per_magnetic_atom": 123}]}, "structure": {"cell": {"a": 7.588, "c": 14.067}, "sites": [["Y", "4c", 0, 0, 0], ["Y", "16l", 0.1676, 0.6676, 0.1355], ["Co", "8h", 0.3944, 0.8944, 0], ["Sn", "4a", 0, 0, 0.25]], "relaxed_in": "r²SCAN", "starting_structure": "a calculated one from the Alexandria database"}, "ground_state": {"method": "r²SCAN", "program": "dft", "energy_above_hull_meV_per_atom": 41}, "notes_on_the_results": {"notes": ["By their coarse meshes of k-points, the list's energies can be several meV off.", "Spins are parallel out to 2.27 Å, and opposed in half of the Co–Co pairs at 4.38 Å and in all at 6.20 Å. The spins form alternating (110) layers, 1.1 to 3.1 Å apart.", "This is the lowest state found from ten collinear starts. The list's distances and energies, per Co, are from rougher runs with fewer k-points, on the structure relaxed from parallel spins. With the two compared states relaxed and with the full k-points, this state lies 69 meV per Co below parallel spins. The list leaves out further states, from +0.8 up.", "In its magnetic order, a distortion strains the crystal by up to 0.5%, which is averaged out in the structure that is given."]}}